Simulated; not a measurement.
{"formula": "CuMgSi2O6", "space_group": "C2/c", "property": "refractive index and optical absorption", "method": {"name": "r²SCAN by independent particles, moved to HSE06's gap, without excitons, local fields, phonons or spin–orbit coupling", "program": "dft", "known_error": "We have no test on magnets, and in our tests on 54 other crystals with direct gaps over 1.2 eV, it missed the refractive index measured below the gap by 3% on average."}, "notes": ["The onsets share the error of HSE06's gap. In our tests on nine magnetic oxides of copper, HSE06's gap was always wider than the measured one, by 1.4 eV on average.", "The remaining notes are on the crystal's structure and ground state.", "r²SCAN can choose the wrong magnetic order, or give one to a crystal that really has none."], "caution": "Some of these results are doubtful; see the notes after them.", "values": {"refractive_index_at_long_wavelengths": 1.68, "electronic_permittivity": 2.83, "refractive_index_at_589_nm": 1.7, "refractive_index_at_589_nm_by_polarisation": {"at 36° from a": 1.67, "along b": 1.69, "at 51° from c": 1.74}, "birefringence_at_long_wavelengths": 0.061, "birefringence_at_589_nm": 0.068, "abbe_number": 52, "onset_of_direct_absorption_at_1_per_μm_eV": 3.89, "onset_above_band_gap_eV": 0.05, "onset_of_direct_absorption_at_10_per_μm_eV": 4.55, "direct_absorption_at_589_nm_per_μm": 0, "efficiency_of_an_ideal_solar_cell_0.5_μm_thick_by_direct_absorption_percent": 0.1}, "structure": {"cell": {"a": 9.467, "b": 9.096, "c": 4.936, "beta": 104.25}, "sites": [["Cu", "4e", 0, 0.0995, 0.25], ["Mg", "4e", 0, 0.7324, 0.25], ["Si", "8f", 0.203, 0.4106, 0.2961], ["O", "8f", 0.1193, 0.0976, 0.6273], ["O", "8f", 0.1224, 0.2723, 0.1334], ["O", "8f", 0.1518, 0.4431, 0.5897]], "relaxed_in": "r²SCAN", "starting_structure": "a calculated one from the Alexandria database"}, "ground_state": {"method": "r²SCAN", "program": "dft", "energy_above_hull_meV_per_atom": 64, "magnetic_order": "antiferromagnetic"}, "notes_on_the_results": {"notes": ["Every transition is moved up by 2.73 eV, which makes the least direct gap 3.86 eV, as in HSE06. The band gap in HSE06 is 3.84 eV, and without phonons nothing is absorbed between the two.", "The transition across r²SCAN's least direct gap is forbidden or nearly so: its Kane energy 2|p|²/m is under 0.01 eV. No transition at that point up to 3.0 eV higher has a mean Kane energy of 1 eV.", "Some polarisation reaches 1 per μm at 3.86 eV, and each has done so by 3.98 eV. But they don't all reach it at once until 4.52 eV.", "Up to 11 eV, the mean ε₂, smoothed by 0.1 eV, has peaks of 0.42 at 4.6 eV, 0.32 at 5.0 eV, 0.63 at 5.5 eV and 1.0 at 6.3 eV.", "The shift exceeds the gap that it corrects, so the strength of the absorption near the edge is uncertain. Where that absorption is strong, the index is uncertain too, even at long wavelengths. In a magnet one shift for all transitions is crude, and those within an ion's own shell, which colour many such crystals, are missing.", "The remaining notes are on the crystal's structure and ground state.", "The crystal's relaxation moved far from the starting structure.", "Another structure of this formula, one from the Materials Project in space group Pbca, lies 42 meV per atom below the crystal.", "Without a U, the gap in r²SCAN of a compound with moments on an open d shell can be several times too narrow."]}, "run_times": {"this_property": ["HSE06 single point with band energies (40 atoms, 20 k-points, bands at 6 k-points, spin-polarised): 2.1 min on 16 vCPUs (Intel Xeon).", "r²SCAN single point with independent-particle optics (40 atoms, 96 k-points, 245 bands, k·p interpolation between the k-points, spin-polarised): 2.7 min on 16 vCPUs (Intel Xeon).", "r²SCAN single point with independent-particle optics (40 atoms, 96 k-points, 1 k-point for the optics, 49 empty bands, spin-polarised): 75 s on 16 vCPUs (Intel Xeon).", "Together these used 97 vCPU-minutes."]}}